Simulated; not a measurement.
{"formula": "SrYAlS4", "space_group": "P2_1/m", "property": "lattice thermal conductivity", "of": {"temperature_K": 300}, "method": {"name": "harmonic phonons by finite displacements in r²SCAN", "program": "Our DFT code for the forces and phonopy 4.13 for the interpolation, with our own scripts for the force constants and sums", "known_error": "In our tests of r²SCAN, 11 of 136 crystals with a measured structure had an imaginary mode, and in 7 crystals whose lowest mode was at 20i to 73i cm⁻¹, VASP's lay within 9 cm⁻¹ of it."}, "notes": ["The remaining notes are on the crystal's structure and ground state.", "The gap in r²SCAN is typically 20 to 30% too narrow, by our tests."], "caution": "Some of these results are doubtful; see the notes after them.", "values": {"conductivity_W_per_m_K": null}, "structure": {"cell": {"a": 6.511, "b": 6.645, "c": 8.015, "beta": 107.18}, "sites": [["Sr", "2e", 0.2481, 0.25, 0.4388], ["Y", "2e", 0.28, 0.25, 0.947], ["Al", "2e", 0.7407, 0.25, 0.8196], ["S", "2e", 0.9403, 0.25, 0.6399], ["S", "2e", 0.9482, 0.25, 0.0919], ["S", "4f", 0.4983, 0.0024, 0.2292]], "relaxed_in": "r²SCAN", "starting_structure": "a calculated one from the Alexandria database"}, "ground_state": {"method": "r²SCAN", "program": "our DFT code", "energy_above_hull_meV_per_atom": 67, "magnetic_order": "none"}, "notes_on_the_results": {"notes": ["No conductivity was calculated, since the Boltzmann equation needs every phonon to be real.", "There are imaginary modes at 4 of the 8 wavevectors that were calculated. The lowest calculated mode is 76i cm⁻¹ at Γ. It has 81% of its kinetic energy on S and 15% on Y, and moves the atoms mostly along b. S moves furthest. So the crystal would distort at 0 K, unless zero-point motion prevents it. Heat can make such a structure stable, which harmonic phonons can't show."]}, "run_times": {"this_property": ["Our DFT code, r²SCAN single point (14 atoms, 96 k-points): 27 s on 4 vCPUs (AMD EPYC).", "Our DFT code, r²SCAN single point, 109 runs: from 10 s (14 atoms, 96 k-points) to 32 s (28 atoms, 48 k-points) on 16 vCPUs (AMD EPYC), summing to 35 min.", "Our DFT code, r²SCAN DFPT permittivity and Born charges with their ground state (14 atoms, 48 k-points, further k-points of its own for the field's response): 23 s on 16 vCPUs (AMD EPYC).", "phonopy, phonon spectrum and thermal properties from given force constants (14 atoms): 3 s on 4 vCPUs (AMD EPYC).", "phonopy, phonon density of states from given force constants (14 atoms): 2 s on 4 vCPUs (AMD EPYC).", "Together these used 9.5 vCPU-hours."]}}